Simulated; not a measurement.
{"series": "Guests on Sb's site in Sb2S3 (Pnma)", "what_changes": "the guest", "about": "These values are gathered from the members' own records, and the series may have further members that aren't given here. A pair of members is compared in the methods that have both. The methods disagree on it if two put it in opposite orders, each by more than any stated margin, and it's otherwise too close to tell if one is within that margin. Signs are counted likewise. A percentage is null where the mean size is within the margin. Agreement between methods doesn't show that they're right.", "quantities": [{"quantity": "the donor level, at which it stops being positive, in eV below the conduction-band bottom", "methods_and_checks": ["Each member is one guest atom in a supercell at one k-point, corrected for the cell's size, and usually by a larger cell in r²SCAN, which in narrow gaps has four. With VASP its structures were searched for in PBEsol and relaxed in r²SCAN, with rVV10 where that is named. The hybrids HSE06 and DD-RSH-CAM, in our DFT code, start mainly from those and from each other's, and r²SCAN's levels are set against HSE06's band edges, so the three aren't independent. Spin–orbit coupling is left out. Where an element has several sites, members may be on different ones. A value that isn't settled is left out, and the members' own records have further doubts. On 104 measured levels r²SCAN was 14% of the gap off on average, which passed our mark. It missed on 3d metals on a site and in Ge. On 105 measured levels HSE06 was 13% of the gap off on average, which passed our mark. It missed on 3d metals on a site, on interstitials and in Ge. On 98 measured levels DD-RSH-CAM was 16% of the gap off on average, which passed our mark. It missed on 3d metals on a site, on interstitials, in Ge, on single acceptors, on interstitial hydrogen and on 3d metals. The tests of the method as it's run here weren't blind: the calculation, and our rules for which values count, were refined after results on those cases had been seen, though nothing was fitted to them. In earlier blind tests against measurement, all three passed our mark on hydrogen and missed it on single donors, and r²SCAN passed it on 3d metals and missed it on single acceptors. A level in the gap is never negative, so the tally of signs says nothing here."], "members": [{"member": "Li", "note": "None is counted, though there may be one, in each method."}, {"member": "Be", "note": "It is (+1/−1) in each method.", "r²SCAN+rVV10": 1.17, "HSE06": 1.1, "DD-RSH-CAM": 1.09}, {"member": "B", "note": "None is counted, though there may be one, in each method."}, {"member": "C", "r²SCAN+rVV10": 0.54, "HSE06": 0.46, "DD-RSH-CAM": 0.45}, {"member": "Na", "note": "It is (+2/0) in each method.", "r²SCAN+rVV10": 1.55, "HSE06": 1.5, "DD-RSH-CAM": 1.47}, {"member": "Mg", "note": "It is (+1/−1) in each method.", "r²SCAN+rVV10": 1.33, "HSE06": 1.3, "DD-RSH-CAM": 1.28}, {"member": "Al", "note": "None is counted, though there may be one, in each method."}, {"member": "Si", "note": "It is (+1/−1) in each method.", "r²SCAN+rVV10": 0.43, "HSE06": 0.4, "DD-RSH-CAM": 0.39}, {"member": "P", "note": "It is (+2/0) in each method.", "r²SCAN+rVV10": 1.31, "HSE06": 1.33, "DD-RSH-CAM": 1.31}, {"member": "K", "note": "None is counted, though there may be one, in each method."}, {"member": "Ca", "note": "It is (+1/−1) in each method.", "r²SCAN+rVV10": 1.34, "HSE06": 1.3, "DD-RSH-CAM": 1.28}, {"member": "Sc", "note": "It is (+2/0) in each method.", "r²SCAN+rVV10": 1.42, "HSE06": 1.35, "DD-RSH-CAM": 1.35}, {"member": "Ti", "note": "It is (+1/−2) in r²SCAN+rVV10.", "r²SCAN+rVV10": 0.42, "HSE06": 0.73, "DD-RSH-CAM": 0.92}, {"member": "V", "note": "None is counted, though there may be one, in DD-RSH-CAM.", "r²SCAN+rVV10": 1.07, "HSE06": 1.39}, {"member": "Cr", "note": "None was found in HSE06 and DD-RSH-CAM. None is counted, though there may be one, in r²SCAN+rVV10. It was also given starting structures that our other runs suggested, which other members may have lacked."}, {"member": "Fe", "note": "None is counted, though there may be one, in HSE06 and DD-RSH-CAM.", "r²SCAN+rVV10": 1.68}, {"member": "Ni", "note": "It is (+1/−1) in r²SCAN+rVV10. It isn't settled in HSE06 and DD-RSH-CAM.", "r²SCAN+rVV10": 1.28}, {"member": "Zn", "note": "It is (+1/−1) in each method.", "r²SCAN+rVV10": 1.25, "HSE06": 1.23, "DD-RSH-CAM": 1.2}, {"member": "Ga", "note": "None is counted, though there may be one, in each method."}, {"member": "Ge", "note": "It is (+1/−1) in each method.", "r²SCAN+rVV10": 1.15, "HSE06": 1.11, "DD-RSH-CAM": 1.07}, {"member": "As", "note": "It is (+2/0) in r²SCAN+rVV10. It isn't settled in HSE06 and DD-RSH-CAM.", "r²SCAN+rVV10": 1.62}, {"member": "Sr", "note": "It is (+1/−1) in each method.", "r²SCAN+rVV10": 1.37, "HSE06": 1.33, "DD-RSH-CAM": 1.31}, {"member": "Y", "note": "It is (+2/0) in each method.", "r²SCAN+rVV10": 1.46, "HSE06": 1.4, "DD-RSH-CAM": 1.37}, {"member": "Zr", "note": "It is (+1/−1) in each method.", "r²SCAN+rVV10": 0.43, "HSE06": 0.41, "DD-RSH-CAM": 0.4}, {"member": "Nb", "r²SCAN+rVV10": 0.49, "HSE06": 0.57, "DD-RSH-CAM": 0.58}, {"member": "Mo", "r²SCAN+rVV10": 1.08, "HSE06": 1.19, "DD-RSH-CAM": 1.28}, {"member": "Pd", "r²SCAN+rVV10": 1.46, "HSE06": 1.62, "DD-RSH-CAM": 1.66}, {"member": "Ag", "note": "It is (+2/0) in r²SCAN+rVV10.", "r²SCAN+rVV10": 1.48, "HSE06": 1.56, "DD-RSH-CAM": 1.62}, {"member": "Cd", "note": "It is (+1/−1) in each method.", "r²SCAN+rVV10": 1.35, "HSE06": 1.33, "DD-RSH-CAM": 1.31}, {"member": "In", "note": "None is counted, though there may be one, in each method."}, {"member": "Sn", "note": "It is (+1/−1) in each method.", "r²SCAN+rVV10": 1.17, "HSE06": 1.19, "DD-RSH-CAM": 1.16}, {"member": "Ba", "note": "It is (+1/−1) in each method.", "r²SCAN+rVV10": 1.4, "HSE06": 1.35, "DD-RSH-CAM": 1.33}, {"member": "La", "note": "It is (+2/0) in r²SCAN+rVV10. It isn't settled in HSE06 and DD-RSH-CAM.", "r²SCAN+rVV10": 1.43}, {"member": "Er", "note": "It is (+2/0) in each method. Its 4f electrons are held in the core.", "r²SCAN+rVV10": 1.45, "HSE06": 1.4, "DD-RSH-CAM": 1.39}, {"member": "Hf", "note": "It is (+1/−1) in each method.", "r²SCAN+rVV10": 0.39, "HSE06": 0.38, "DD-RSH-CAM": 0.38}, {"member": "Ta", "note": "It is (+1/−1) in each method.", "r²SCAN+rVV10": 0.41, "HSE06": 0.34, "DD-RSH-CAM": 0.35}, {"member": "W", "r²SCAN+rVV10": 0.67, "HSE06": 0.73, "DD-RSH-CAM": 0.8}, {"member": "Au", "note": "It is (+2/0) in each method.", "r²SCAN+rVV10": 1.57, "HSE06": 1.49, "DD-RSH-CAM": 1.47}, {"member": "Pb", "note": "It is (+1/−1) in each method.", "r²SCAN+rVV10": 1.43, "HSE06": 1.39, "DD-RSH-CAM": 1.37}, {"member": "Bi", "note": "It is (+2/0) in r²SCAN+rVV10. It isn't settled in HSE06 and DD-RSH-CAM.", "r²SCAN+rVV10": 1.55}], "agreement": {"margin": 0.05, "all methods": {"on_each_member's_sign": {"agree": 28, "disagree": 0}, "on_each_pair's_order": {"agree": 291, "disagree": 20, "too_close_to_tell": 67}}, "HSE06 against r²SCAN+rVV10": {"on_each_member's_sign": {"agree": 28, "disagree": 0}, "on_each_pair's_order": {"agree": 297, "disagree": 17, "too_close_to_tell": 64}, "mean_difference": 0.0104, "mean_absolute_difference_as_percent_of_the_mean_size": 6.6, "mean_absolute_difference_in_changes_between_members_as_percent_of_their_mean_size": 22.2}, "DD-RSH-CAM against r²SCAN+rVV10": {"on_each_member's_sign": {"agree": 27, "disagree": 0}, "on_each_pair's_order": {"agree": 281, "disagree": 11, "too_close_to_tell": 59}, "mean_difference": 0.00259, "mean_absolute_difference_as_percent_of_the_mean_size": 8.3, "mean_absolute_difference_in_changes_between_members_as_percent_of_their_mean_size": 25.9}}}, {"quantity": "the acceptor level, at which it turns negative, in eV above the valence-band top", "methods_and_checks": ["Each member is one guest atom in a supercell at one k-point, corrected for the cell's size, and usually by a larger cell in r²SCAN, which in narrow gaps has four. With VASP its structures were searched for in PBEsol and relaxed in r²SCAN, with rVV10 where that is named. The hybrids HSE06 and DD-RSH-CAM, in our DFT code, start mainly from those and from each other's, and r²SCAN's levels are set against HSE06's band edges, so the three aren't independent. Spin–orbit coupling is left out. Where an element has several sites, members may be on different ones. A value that isn't settled is left out, and the members' own records have further doubts. On 104 measured levels r²SCAN was 14% of the gap off on average, which passed our mark. It missed on 3d metals on a site and in Ge. On 105 measured levels HSE06 was 13% of the gap off on average, which passed our mark. It missed on 3d metals on a site, on interstitials and in Ge. On 98 measured levels DD-RSH-CAM was 16% of the gap off on average, which passed our mark. It missed on 3d metals on a site, on interstitials, in Ge, on single acceptors, on interstitial hydrogen and on 3d metals. The tests of the method as it's run here weren't blind: the calculation, and our rules for which values count, were refined after results on those cases had been seen, though nothing was fitted to them. In earlier blind tests against measurement, all three passed our mark on hydrogen and missed it on single donors, and r²SCAN passed it on 3d metals and missed it on single acceptors. A level in the gap is never negative, so the tally of signs says nothing here."], "members": [{"member": "Li", "note": "It is (0/−2) in each method.", "r²SCAN+rVV10": 0.52, "HSE06": 0.56, "DD-RSH-CAM": 0.55}, {"member": "Be", "note": "It is (+1/−1) in each method.", "r²SCAN+rVV10": 0.65, "HSE06": 0.74, "DD-RSH-CAM": 0.73}, {"member": "B", "note": "It is (0/−2) in each method.", "r²SCAN+rVV10": 1.45, "HSE06": 1.42, "DD-RSH-CAM": 1.42}, {"member": "C", "r²SCAN+rVV10": 1.56, "HSE06": 1.57, "DD-RSH-CAM": 1.58}, {"member": "Na", "note": "It is (0/−2) in each method.", "r²SCAN+rVV10": 0.54, "HSE06": 0.59, "DD-RSH-CAM": 0.58}, {"member": "Mg", "note": "It is (+1/−1) in each method.", "r²SCAN+rVV10": 0.49, "HSE06": 0.54, "DD-RSH-CAM": 0.54}, {"member": "Al", "note": "It is (0/−2) in each method.", "r²SCAN+rVV10": 1.53, "HSE06": 1.57, "DD-RSH-CAM": 1.55}, {"member": "Si", "note": "It is (+1/−1) in each method.", "r²SCAN+rVV10": 1.39, "HSE06": 1.44, "DD-RSH-CAM": 1.42}, {"member": "P", "note": "It is (0/−2) in each method.", "r²SCAN+rVV10": 1.5, "HSE06": 1.56, "DD-RSH-CAM": 1.56}, {"member": "K", "note": "It is (0/−2) in each method.", "r²SCAN+rVV10": 0.5, "HSE06": 0.57, "DD-RSH-CAM": 0.56}, {"member": "Ca", "note": "It is (+1/−1) in each method.", "r²SCAN+rVV10": 0.48, "HSE06": 0.54, "DD-RSH-CAM": 0.53}, {"member": "Sc", "note": "It is (0/−2) in each method.", "r²SCAN+rVV10": 1.44, "HSE06": 1.47, "DD-RSH-CAM": 1.45}, {"member": "Ti", "note": "It is (+1/−2) in r²SCAN+rVV10. It is (0/−2) in HSE06 and DD-RSH-CAM.", "r²SCAN+rVV10": 1.41, "HSE06": 1.45, "DD-RSH-CAM": 1.42}, {"member": "V", "r²SCAN+rVV10": 1.09, "HSE06": 0.93, "DD-RSH-CAM": 0.73}, {"member": "Cr", "note": "It was also given starting structures that our other runs suggested, which other members may have lacked.", "r²SCAN+rVV10": 1.38, "HSE06": 1.08, "DD-RSH-CAM": 0.8}, {"member": "Fe", "r²SCAN+rVV10": 1.1, "HSE06": 0.62, "DD-RSH-CAM": 0.63}, {"member": "Ni", "note": "It is (+1/−1) in r²SCAN+rVV10. It isn't settled in HSE06 and DD-RSH-CAM.", "r²SCAN+rVV10": 0.55}, {"member": "Zn", "note": "It is (+1/−1) in each method.", "r²SCAN+rVV10": 0.58, "HSE06": 0.61, "DD-RSH-CAM": 0.61}, {"member": "Ga", "note": "It is (0/−2) in each method.", "r²SCAN+rVV10": 1.53, "HSE06": 1.55, "DD-RSH-CAM": 1.58}, {"member": "Ge", "note": "It is (+1/−1) in each method.", "r²SCAN+rVV10": 0.68, "HSE06": 0.72, "DD-RSH-CAM": 0.74}, {"member": "As", "note": "It is (0/−2) in r²SCAN+rVV10. It isn't settled in HSE06 and DD-RSH-CAM.", "r²SCAN+rVV10": 1.64}, {"member": "Sr", "note": "It is (+1/−1) in each method.", "r²SCAN+rVV10": 0.45, "HSE06": 0.51, "DD-RSH-CAM": 0.5}, {"member": "Y", "note": "It is (0/−2) in each method.", "r²SCAN+rVV10": 1.44, "HSE06": 1.47, "DD-RSH-CAM": 1.45}, {"member": "Zr", "note": "It is (+1/−1) in each method.", "r²SCAN+rVV10": 1.4, "HSE06": 1.42, "DD-RSH-CAM": 1.41}, {"member": "Nb", "note": "It is (0/−2) in each method.", "r²SCAN+rVV10": 1.44, "HSE06": 1.49, "DD-RSH-CAM": 1.47}, {"member": "Mo", "note": "It is (0/−2) in each method.", "r²SCAN+rVV10": 1.46, "HSE06": 1.53, "DD-RSH-CAM": 1.5}, {"member": "Pd", "r²SCAN+rVV10": 0.8, "HSE06": 0.61, "DD-RSH-CAM": 0.56}, {"member": "Ag", "note": "It is (0/−2) in HSE06 and DD-RSH-CAM.", "r²SCAN+rVV10": 0.44, "HSE06": 0.54, "DD-RSH-CAM": 0.55}, {"member": "Cd", "note": "It is (+1/−1) in each method.", "r²SCAN+rVV10": 0.47, "HSE06": 0.5, "DD-RSH-CAM": 0.5}, {"member": "In", "note": "It is (0/−2) in each method.", "r²SCAN+rVV10": 1.46, "HSE06": 1.48, "DD-RSH-CAM": 1.47}, {"member": "Sn", "note": "It is (+1/−1) in each method.", "r²SCAN+rVV10": 0.66, "HSE06": 0.64, "DD-RSH-CAM": 0.66}, {"member": "Ba", "note": "It is (+1/−1) in each method.", "r²SCAN+rVV10": 0.43, "HSE06": 0.49, "DD-RSH-CAM": 0.48}, {"member": "La", "note": "It is (0/−2) in r²SCAN+rVV10. It isn't settled in HSE06 and DD-RSH-CAM.", "r²SCAN+rVV10": 1.6}, {"member": "Er", "note": "It is (0/−2) in each method. Its 4f electrons are held in the core.", "r²SCAN+rVV10": 1.44, "HSE06": 1.48, "DD-RSH-CAM": 1.46}, {"member": "Hf", "note": "It is (+1/−1) in each method.", "r²SCAN+rVV10": 1.43, "HSE06": 1.46, "DD-RSH-CAM": 1.44}, {"member": "Ta", "note": "It is (+1/−1) in each method.", "r²SCAN+rVV10": 1.42, "HSE06": 1.49, "DD-RSH-CAM": 1.46}, {"member": "W", "note": "It is (0/−2) in each method.", "r²SCAN+rVV10": 1.45, "HSE06": 1.51, "DD-RSH-CAM": 1.49}, {"member": "Au", "note": "It is (0/−2) in r²SCAN+rVV10 and HSE06.", "r²SCAN+rVV10": 0.84, "HSE06": 0.77, "DD-RSH-CAM": 0.67}, {"member": "Pb", "note": "It is (+1/−1) in each method.", "r²SCAN+rVV10": 0.4, "HSE06": 0.44, "DD-RSH-CAM": 0.44}, {"member": "Bi", "note": "It is (0/−2) in r²SCAN+rVV10. It isn't settled in HSE06 and DD-RSH-CAM.", "r²SCAN+rVV10": 1.64}], "agreement": {"margin": 0.05, "all methods": {"on_each_member's_sign": {"agree": 36, "disagree": 0}, "on_each_pair's_order": {"agree": 470, "disagree": 8, "too_close_to_tell": 152}}, "HSE06 against r²SCAN+rVV10": {"on_each_member's_sign": {"agree": 36, "disagree": 0}, "on_each_pair's_order": {"agree": 476, "disagree": 5, "too_close_to_tell": 149}, "mean_difference": 0.00306, "mean_absolute_difference_as_percent_of_the_mean_size": 7.0, "mean_absolute_difference_in_changes_between_members_as_percent_of_their_mean_size": 19.0}, "DD-RSH-CAM against r²SCAN+rVV10": {"on_each_member's_sign": {"agree": 36, "disagree": 0}, "on_each_pair's_order": {"agree": 478, "disagree": 7, "too_close_to_tell": 145}, "mean_difference": -0.0211, "mean_absolute_difference_as_percent_of_the_mean_size": 7.9, "mean_absolute_difference_in_changes_between_members_as_percent_of_their_mean_size": 24.6}}}, {"quantity": "formation energy from the elements at 0 K, with the Fermi level in mid-gap, in eV", "methods_and_checks": ["The guest comes from its element at 0 K, and any atom that it replaces returns to its own, so no compound limits their chemical potentials. The Fermi level is in the middle of HSE06's gap, and each method has its own lowest charge there. The elements have r²SCAN's structures and magnetic orders in each method, but for weak moments and moves worth under 0.05 eV, and any change that r²SCAN found in a larger supercell is added in each. Unless it's noted otherwise, the r²SCAN and rev-vdW-DF2 values are VASP's, shifted by our DFT code's difference from it on single points in r²SCAN. The HSE06 value comes from the same code and supercells as its levels, with no dispersion forces. The rev-vdW-DF2 value comes from single points in VASP on r²SCAN's structures and spins, at each charge within 0.5 eV of the lowest in r²SCAN. HSE06's and rev-vdW-DF2's formation energies haven't been checked against measurements."], "members": [{"member": "Li", "r²SCAN+rVV10": -1.51, "HSE06": -1.56, "rev-vdW-DF2": -1.37}, {"member": "Be", "r²SCAN+rVV10": -0.74, "HSE06": -0.86, "rev-vdW-DF2": -0.61}, {"member": "B", "r²SCAN+rVV10": 0.43, "HSE06": 0.3, "rev-vdW-DF2": 0.52}, {"member": "C", "r²SCAN+rVV10": 2.91, "HSE06": 2.68, "rev-vdW-DF2": 2.89}, {"member": "Na", "r²SCAN+rVV10": -1.58, "HSE06": -1.48, "rev-vdW-DF2": -1.32}, {"member": "Mg", "r²SCAN+rVV10": -2.1, "HSE06": -2.08, "rev-vdW-DF2": -1.88}, {"member": "Al", "r²SCAN+rVV10": -1.73, "HSE06": -1.88, "rev-vdW-DF2": -1.53}, {"member": "Si", "r²SCAN+rVV10": -0.2, "HSE06": -0.41, "rev-vdW-DF2": -0.01}, {"member": "P", "r²SCAN+rVV10": 0.65, "HSE06": 0.57, "rev-vdW-DF2": 0.59}, {"member": "K", "r²SCAN+rVV10": -1.75, "HSE06": -1.52, "rev-vdW-DF2": -1.51}, {"member": "Ca", "r²SCAN+rVV10": -4.06, "HSE06": -3.88, "rev-vdW-DF2": -3.7}, {"member": "Sc", "note": "HSE06's value rests on elemental Sc, and a hybrid is poorly suited to a metal with partly filled d bands.", "r²SCAN+rVV10": -4.11, "HSE06": -4.24, "rev-vdW-DF2": -3.66}, {"member": "Ti", "note": "HSE06's value rests on elemental Ti, and a hybrid is poorly suited to a metal with partly filled d bands.", "r²SCAN+rVV10": -2.85, "HSE06": -2.97, "rev-vdW-DF2": -2.48}, {"member": "V", "note": "The charge in mid-gap is 0 in r²SCAN+rVV10, 0 in HSE06, +1 in rev-vdW-DF2. HSE06's value rests on elemental V, and a hybrid is poorly suited to a metal with partly filled d bands.", "r²SCAN+rVV10": -1.46, "HSE06": -2.26, "rev-vdW-DF2": -0.79}, {"member": "Cr", "note": "HSE06's value rests on elemental Cr, and a hybrid is poorly suited to a magnetic metal. It was also given starting structures that our other runs suggested, which other members may have lacked.", "r²SCAN+rVV10": -1.1, "HSE06": -1.4, "rev-vdW-DF2": -0.42}, {"member": "Fe", "note": "The charge in mid-gap is 0 in r²SCAN+rVV10, −1 in HSE06, 0 in rev-vdW-DF2. HSE06's value rests on elemental Fe, and a hybrid is poorly suited to a magnetic metal.", "r²SCAN+rVV10": 0.17, "HSE06": -0.71, "rev-vdW-DF2": 0.68}, {"member": "Ni", "r²SCAN+rVV10": 0.5, "rev-vdW-DF2": 0.63}, {"member": "Zn", "r²SCAN+rVV10": -0.42, "HSE06": -0.64, "rev-vdW-DF2": -0.22}, {"member": "Ga", "r²SCAN+rVV10": -0.47, "HSE06": -0.6, "rev-vdW-DF2": -0.27}, {"member": "Ge", "r²SCAN+rVV10": 0.34, "HSE06": 0.23, "rev-vdW-DF2": 0.12}, {"member": "As", "r²SCAN+rVV10": 0.48, "HSE06": 0.4, "rev-vdW-DF2": 0.38}, {"member": "Sr", "r²SCAN+rVV10": -4.21, "HSE06": -4.01, "rev-vdW-DF2": -3.81}, {"member": "Y", "note": "HSE06's value rests on elemental Y, and a hybrid is poorly suited to a metal with partly filled d bands.", "r²SCAN+rVV10": -4.96, "HSE06": -4.97, "rev-vdW-DF2": -4.44}, {"member": "Zr", "note": "HSE06's value rests on elemental Zr, and a hybrid is poorly suited to a metal with partly filled d bands.", "r²SCAN+rVV10": -3.82, "HSE06": -3.91, "rev-vdW-DF2": -3.36}, {"member": "Nb", "note": "HSE06's value rests on elemental Nb, and a hybrid is poorly suited to a metal with partly filled d bands.", "r²SCAN+rVV10": -1.61, "HSE06": -1.71, "rev-vdW-DF2": -1.21}, {"member": "Mo", "note": "The charge in mid-gap is 0 in r²SCAN+rVV10, 0 in HSE06, +1 in rev-vdW-DF2. HSE06's value rests on elemental Mo, and a hybrid is poorly suited to a metal with partly filled d bands.", "r²SCAN+rVV10": -0.12, "HSE06": -0.48, "rev-vdW-DF2": 0.55}, {"member": "Pd", "note": "HSE06's value rests on elemental Pd, and a hybrid is poorly suited to a metal with partly filled d bands.", "r²SCAN+rVV10": 0.82, "HSE06": 0.34, "rev-vdW-DF2": 0.99}, {"member": "Ag", "r²SCAN+rVV10": 0.74, "HSE06": 0.53, "rev-vdW-DF2": 0.82}, {"member": "Cd", "r²SCAN+rVV10": -0.46, "HSE06": -0.5, "rev-vdW-DF2": -0.2}, {"member": "In", "r²SCAN+rVV10": -0.58, "HSE06": -0.5, "rev-vdW-DF2": -0.22}, {"member": "Sn", "r²SCAN+rVV10": -0.18, "HSE06": -0.14, "rev-vdW-DF2": -0.24}, {"member": "Ba", "r²SCAN+rVV10": -4.16, "HSE06": -3.93, "rev-vdW-DF2": -3.74}, {"member": "La", "r²SCAN+rVV10": -5.33, "rev-vdW-DF2": -4.76}, {"member": "Er", "note": "The 4f electrons of Er are held in the core, in the metal too, which may move all these values alike by some tenths of an eV. Its 4f electrons are held in the core.", "r²SCAN+rVV10": -4.79, "HSE06": -4.8, "rev-vdW-DF2": -4.24}, {"member": "Hf", "note": "HSE06's value rests on elemental Hf, and a hybrid is poorly suited to a metal with partly filled d bands.", "r²SCAN+rVV10": -3.72, "HSE06": -3.87, "rev-vdW-DF2": -3.2}, {"member": "Ta", "note": "HSE06's value rests on elemental Ta, and a hybrid is poorly suited to a metal with partly filled d bands.", "r²SCAN+rVV10": -1.75, "HSE06": -1.94, "rev-vdW-DF2": -1.34}, {"member": "W", "note": "The charge in mid-gap is +2 in r²SCAN+rVV10, +1 in HSE06, +2 in rev-vdW-DF2. HSE06's value rests on elemental W, and a hybrid is poorly suited to a metal with partly filled d bands.", "r²SCAN+rVV10": 0.48, "HSE06": 0.37, "rev-vdW-DF2": 0.71}, {"member": "Au", "r²SCAN+rVV10": 1.28, "HSE06": 1.05, "rev-vdW-DF2": 1.31}, {"member": "Pb", "r²SCAN+rVV10": -0.62, "HSE06": -0.51, "rev-vdW-DF2": -0.45}, {"member": "Bi", "r²SCAN+rVV10": -0.34, "HSE06": -0.25, "rev-vdW-DF2": -0.27}], "agreement": {"margin": 0.1, "all methods": {"on_each_member's_sign": {"agree": 37, "disagree": 2, "too_close_to_tell": 1}, "on_each_pair's_order": {"agree": 682, "disagree": 35, "too_close_to_tell": 63}}, "rev-vdW-DF2 against r²SCAN+rVV10": {"on_each_member's_sign": {"agree": 38, "disagree": 1, "too_close_to_tell": 1}, "on_each_pair's_order": {"agree": 721, "disagree": 7, "too_close_to_tell": 52}, "mean_difference": 0.272, "mean_absolute_difference_as_percent_of_the_mean_size": 17.0, "mean_absolute_difference_in_changes_between_members_as_percent_of_their_mean_size": 11.6}, "HSE06 against r²SCAN+rVV10": {"on_each_member's_sign": {"agree": 37, "disagree": 1}, "on_each_pair's_order": {"agree": 634, "disagree": 20, "too_close_to_tell": 49}, "mean_difference": -0.117, "mean_absolute_difference_as_percent_of_the_mean_size": 11.0, "mean_absolute_difference_in_changes_between_members_as_percent_of_their_mean_size": 11.3}}}, {"quantity": "its charge with the Fermi level in mid-gap", "methods_and_checks": ["Each member is one guest atom in a supercell at one k-point, corrected for the cell's size, and usually by a larger cell in r²SCAN, which in narrow gaps has four. With VASP its structures were searched for in PBEsol and relaxed in r²SCAN, with rVV10 where that is named. The hybrids HSE06 and DD-RSH-CAM, in our DFT code, start mainly from those and from each other's, and r²SCAN's levels are set against HSE06's band edges, so the three aren't independent. Spin–orbit coupling is left out. Where an element has several sites, members may be on different ones. A value that isn't settled is left out, and the members' own records have further doubts. On 104 measured levels r²SCAN was 14% of the gap off on average, which passed our mark. It missed on 3d metals on a site and in Ge. On 105 measured levels HSE06 was 13% of the gap off on average, which passed our mark. It missed on 3d metals on a site, on interstitials and in Ge. On 98 measured levels DD-RSH-CAM was 16% of the gap off on average, which passed our mark. It missed on 3d metals on a site, on interstitials, in Ge, on single acceptors, on interstitial hydrogen and on 3d metals. The tests of the method as it's run here weren't blind: the calculation, and our rules for which values count, were refined after results on those cases had been seen, though nothing was fitted to them. In earlier blind tests against measurement, all three passed our mark on hydrogen and missed it on single donors, and r²SCAN passed it on 3d metals and missed it on single acceptors. In the tallies, a charge of 0 or two equal charges count as too close to tell."], "members": [{"member": "Li", "r²SCAN+rVV10": -2.0, "HSE06": -2.0, "DD-RSH-CAM": -2.0}, {"member": "Be", "r²SCAN+rVV10": -1.0, "HSE06": -1.0, "DD-RSH-CAM": -1.0}, {"member": "B", "r²SCAN+rVV10": 0.0, "HSE06": 0.0, "DD-RSH-CAM": 0.0}, {"member": "C", "r²SCAN+rVV10": 1.0, "HSE06": 1.0, "DD-RSH-CAM": 1.0}, {"member": "Na", "r²SCAN+rVV10": -2.0, "HSE06": -2.0, "DD-RSH-CAM": -2.0}, {"member": "Mg", "r²SCAN+rVV10": -1.0, "HSE06": -1.0, "DD-RSH-CAM": -1.0}, {"member": "Al", "r²SCAN+rVV10": 0.0, "HSE06": 0.0, "DD-RSH-CAM": 0.0}, {"member": "Si", "r²SCAN+rVV10": 1.0, "HSE06": 1.0, "DD-RSH-CAM": 1.0}, {"member": "P", "r²SCAN+rVV10": 0.0, "HSE06": 0.0, "DD-RSH-CAM": 0.0}, {"member": "K", "r²SCAN+rVV10": -2.0, "HSE06": -2.0, "DD-RSH-CAM": -2.0}, {"member": "Ca", "r²SCAN+rVV10": -1.0, "HSE06": -1.0, "DD-RSH-CAM": -1.0}, {"member": "Sc", "r²SCAN+rVV10": 0.0, "HSE06": 0.0, "DD-RSH-CAM": 0.0}, {"member": "Ti", "r²SCAN+rVV10": 1.0, "HSE06": 1.0, "DD-RSH-CAM": 0.0}, {"member": "V", "r²SCAN+rVV10": 0.0, "HSE06": 0.0, "DD-RSH-CAM": -1.0}, {"member": "Cr", "note": "It was also given starting structures that our other runs suggested, which other members may have lacked.", "r²SCAN+rVV10": 0.0, "HSE06": 0.0, "DD-RSH-CAM": -1.0}, {"member": "Fe", "r²SCAN+rVV10": 0.0, "HSE06": -1.0, "DD-RSH-CAM": -1.0}, {"member": "Ni", "r²SCAN+rVV10": -1.0}, {"member": "Zn", "r²SCAN+rVV10": -1.0, "HSE06": -1.0, "DD-RSH-CAM": -1.0}, {"member": "Ga", "r²SCAN+rVV10": 0.0, "HSE06": 0.0, "DD-RSH-CAM": 0.0}, {"member": "Ge", "r²SCAN+rVV10": -1.0, "HSE06": -1.0, "DD-RSH-CAM": -1.0}, {"member": "As", "r²SCAN+rVV10": 0.0, "HSE06": 0.0, "DD-RSH-CAM": 0.0}, {"member": "Sr", "r²SCAN+rVV10": -1.0, "HSE06": -1.0, "DD-RSH-CAM": -1.0}, {"member": "Y", "r²SCAN+rVV10": 0.0, "HSE06": 0.0, "DD-RSH-CAM": 0.0}, {"member": "Zr", "r²SCAN+rVV10": 1.0, "HSE06": 1.0, "DD-RSH-CAM": 1.0}, {"member": "Nb", "r²SCAN+rVV10": 2.0, "HSE06": 2.0, "DD-RSH-CAM": 2.0}, {"member": "Mo", "r²SCAN+rVV10": 0.0, "HSE06": 0.0, "DD-RSH-CAM": 0.0}, {"member": "Pd", "r²SCAN+rVV10": -1.0, "HSE06": -1.0, "DD-RSH-CAM": -1.0}, {"member": "Ag", "r²SCAN+rVV10": -2.0, "HSE06": -2.0, "DD-RSH-CAM": -2.0}, {"member": "Cd", "r²SCAN+rVV10": -1.0, "HSE06": -1.0, "DD-RSH-CAM": -1.0}, {"member": "In", "r²SCAN+rVV10": 0.0, "HSE06": 0.0, "DD-RSH-CAM": 0.0}, {"member": "Sn", "r²SCAN+rVV10": -1.0, "HSE06": -1.0, "DD-RSH-CAM": -1.0}, {"member": "Ba", "r²SCAN+rVV10": -1.0, "HSE06": -1.0, "DD-RSH-CAM": -1.0}, {"member": "La", "r²SCAN+rVV10": 0.0}, {"member": "Er", "note": "Its 4f electrons are held in the core.", "r²SCAN+rVV10": 0.0, "HSE06": 0.0, "DD-RSH-CAM": 0.0}, {"member": "Hf", "r²SCAN+rVV10": 1.0, "HSE06": 1.0, "DD-RSH-CAM": 1.0}, {"member": "Ta", "r²SCAN+rVV10": 2.0, "HSE06": 2.0, "DD-RSH-CAM": 2.0}, {"member": "W", "r²SCAN+rVV10": 2.0, "HSE06": 1.0, "DD-RSH-CAM": 1.0}, {"member": "Au", "r²SCAN+rVV10": -2.0, "HSE06": -2.0, "DD-RSH-CAM": -2.0}, {"member": "Pb", "r²SCAN+rVV10": -1.0, "HSE06": -1.0, "DD-RSH-CAM": -1.0}, {"member": "Bi", "r²SCAN+rVV10": 0.0, "HSE06": 0.0, "DD-RSH-CAM": 0.0}], "agreement": {"all methods": {"on_each_member's_sign": {"agree": 23, "disagree": 0, "too_close_to_tell": 15}, "on_each_pair's_order": {"agree": 485, "disagree": 0, "too_close_to_tell": 218}}, "HSE06 against r²SCAN+rVV10": {"on_each_member's_sign": {"agree": 24, "disagree": 0, "too_close_to_tell": 14}, "on_each_pair's_order": {"agree": 518, "disagree": 0, "too_close_to_tell": 185}, "mean_difference": -0.0526, "mean_absolute_difference_as_percent_of_the_mean_size": 6.2, "mean_absolute_difference_in_changes_between_members_as_percent_of_their_mean_size": 8.4}, "DD-RSH-CAM against r²SCAN+rVV10": {"on_each_member's_sign": {"agree": 23, "disagree": 0, "too_close_to_tell": 15}, "on_each_pair's_order": {"agree": 486, "disagree": 0, "too_close_to_tell": 217}, "mean_difference": -0.132, "mean_absolute_difference_as_percent_of_the_mean_size": 15.6, "mean_absolute_difference_in_changes_between_members_as_percent_of_their_mean_size": 19.1}}}, {"quantity": "the distance from the guest to its nearest atom at that charge, in Å", "methods_and_checks": ["It is VASP's, in the first supercell, after a search in PBEsol, and wasn't checked against measurement. Each functional relaxes from the last one's structure, and stops once it's predicted to gain under 8 meV more (16 in r²SCAN, after its first step), so distances may be a few hundredths of an Å off its own minimum, or still the last one's."], "members": [{"member": "Li", "r²SCAN+rVV10": 2.47}, {"member": "Be", "r²SCAN+rVV10": 2.03}, {"member": "B", "r²SCAN+rVV10": 1.82}, {"member": "C", "r²SCAN+rVV10": 1.71}, {"member": "Na", "r²SCAN+rVV10": 2.8}, {"member": "Mg", "r²SCAN+rVV10": 2.48}, {"member": "Al", "r²SCAN+rVV10": 2.24}, {"member": "Si", "r²SCAN+rVV10": 2.11}, {"member": "P", "r²SCAN+rVV10": 2.16}, {"member": "K", "r²SCAN+rVV10": 3.01}, {"member": "Ca", "r²SCAN+rVV10": 2.84}, {"member": "Sc", "r²SCAN+rVV10": 2.43}, {"member": "Ti", "r²SCAN+rVV10": 2.2}, {"member": "V", "r²SCAN+rVV10": 2.34}, {"member": "Cr", "note": "It was also given starting structures that our other runs suggested, which other members may have lacked.", "r²SCAN+rVV10": 2.31}, {"member": "Fe", "r²SCAN+rVV10": 2.22}, {"member": "Ni", "r²SCAN+rVV10": 2.19}, {"member": "Zn", "r²SCAN+rVV10": 2.25}, {"member": "Ga", "r²SCAN+rVV10": 2.26}, {"member": "Ge", "r²SCAN+rVV10": 2.4}, {"member": "As", "r²SCAN+rVV10": 2.25}, {"member": "Sr", "r²SCAN+rVV10": 2.98}, {"member": "Y", "r²SCAN+rVV10": 2.77}, {"member": "Zr", "r²SCAN+rVV10": 2.6}, {"member": "Nb", "r²SCAN+rVV10": 2.37}, {"member": "Mo", "r²SCAN+rVV10": 2.43}, {"member": "Pd", "r²SCAN+rVV10": 2.38}, {"member": "Ag", "r²SCAN+rVV10": 2.55}, {"member": "Cd", "r²SCAN+rVV10": 2.56}, {"member": "In", "r²SCAN+rVV10": 2.48}, {"member": "Sn", "r²SCAN+rVV10": 2.63}, {"member": "Ba", "r²SCAN+rVV10": 3.08}, {"member": "La", "r²SCAN+rVV10": 2.9}, {"member": "Er", "note": "Its 4f electrons are held in the core.", "r²SCAN+rVV10": 2.73}, {"member": "Hf", "r²SCAN+rVV10": 2.49}, {"member": "Ta", "r²SCAN+rVV10": 2.36}, {"member": "W", "r²SCAN+rVV10": 2.37}, {"member": "Au", "r²SCAN+rVV10": 2.35}, {"member": "Pb", "r²SCAN+rVV10": 2.81}, {"member": "Bi", "r²SCAN+rVV10": 2.66}]}]}